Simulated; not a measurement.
{"formula": "Ga8BiAs7", "space_group": "F-43m", "property": "effective masses", "method": {"name": "r²SCAN without spin–orbit coupling or phonons, as the bare bands' conductivity masses, averaged over each edge's carriers at 300 K", "program": "The DFT code and BoltzTraP2 26.3.1"}, "notes": ["The distance to the next band is the least at one k-point, among the states within 0.1 eV of the edge.", "A density-of-states mass gives the effective density of states at 300 K, and can lie under the conductivity mass where a band isn't parabolic.", "Spin–orbit coupling on its heavy atoms can change the masses markedly.", "Spin–orbit coupling splits a degenerate valence top, and in our tests on nine cubic crystals made the holes' density-of-states mass 1.8 times lighter.", "The calculated cell is nearly 8 copies of a smaller one. That folds the bands, so the next band can be the same one, brought from another wavevector.", "The remaining notes are on the crystal's structure and ground state.", "Without spin–orbit coupling, the gap in r²SCAN of a compound of Pb, Bi or Po can be far wider than the real one, as it is in PbTe and Bi₂Te₃.", "With spin–orbit coupling a gap in r²SCAN is usually too narrow, so it needn't be nearer the real one than the gap without."], "caution": "Some of these results are doubtful; see the notes after them.", "values": {"electron_mass_mₑ": 0.034, "electron_density_of_states_mass_mₑ": 0.028, "effective_density_of_conduction_states_at_300_K_per_cm3": 1.2e+17, "distance_to_the_next_conduction_band_eV": 0.53, "hole_mass_mₑ": 0.34, "hole_density_of_states_mass_mₑ": 1.0, "effective_density_of_valence_states_at_300_K_per_cm3": 2.7e+19, "distance_to_the_next_valence_band_eV": 0.0}, "structure": {"cell": {"a": 11.507}, "sites": [["Ga", "16e", 0.1312, 0.1312, 0.1312], ["Ga", "16e", 0.6246, 0.6246, 0.6246], ["Bi", "4a", 0, 0, 0], ["As", "4b", 0.5, 0.5, 0.5], ["As", "24g", 0.0001, 0.25, 0.25]], "relaxed_in": "r²SCAN", "starting_structure": "an ordered model of a disordered alloy, made by putting other elements into a structure from the Materials Project or the Crystallography Open Database and relaxing it with the learned potential PET-OMat"}, "ground_state": {"method": "r²SCAN", "program": "dft", "energy_above_hull_meV_per_atom": 37, "magnetic_order": "none"}, "notes_on_the_results": {"notes": ["Three bands meet at the valence top.", "Spin–orbit coupling may invert these bands, which would make these masses false."], "on_the_method": {"known_error": "Spin–orbit coupling takes much of this crystal's gap, so these masses can be far off, which our tests don't cover."}}, "run_times": {"this_property": ["r²SCAN single point with band energies (16 atoms, 4×4×4 k-mesh, bands at 10 k-points): 15 s on 4 vCPUs (AMD EPYC).", "r²SCAN single point with band energies, 5 runs (16 atoms, 4×4×4 k-mesh): from 16 s (bands at 45 k-points) to 49 s (bands at 320 k-points) on 16 vCPUs (AMD EPYC), summing to 2.9 min.", "BoltzTraP2, band interpolation and Boltzmann transport (16 atoms, 4 bands, 300 irreducible k-points): 4 s on 4 vCPUs (Intel Xeon).", "Together these used 47 vCPU-minutes."]}}